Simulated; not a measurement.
{"material": "Ta₂Co on AlN(0001)", "family": "contacts to nitride semiconductors", "design": {"semiconductor": "AlN", "face": "(0001)", "contact": "Ta2Co"}, "name": "Ta₂Co on AlN(0001)", "semiconductor": "AlN", "semiconductor_face": "(0001)", "contact": "Ta2Co", "contact_structure": "relaxed from COD 1524529", "contact_space_group": "I4/mcm", "spin": "none, so any magnetic order is left out", "terminating_element": null, "segregated_element": null, "method": "Periodic cells of alternating semiconductor and contact, each with two interfaces and its own orientation of the contact, which takes the strain. The learned potential PET-MAD chose each cell's endings and arrangement. Our DFT code then relaxed all but the semiconductor's middle in r²SCAN (PAW, 480 eV). A barrier joins r²SCAN's Fermi level to the bulk's HSE06 band edges through the electrostatic potential in that middle, with spin–orbit coupling in the valence edge. It is the named face's, and the interface energy is the mean of that face's and the opposite one's. The interface energy is against the bulk semiconductor and the strained contact, whose strain energy is the learned potential's, at the chemical potentials given, which are in the middle of any range that is left free, and against the pure element for any added atoms. That with no reservoir has each cell at the potentials that favour it least, of those that the two crystals allow. A relaxation has settled once its forces are under 0.12 eV/Å and the next step promises under 0.03 eV, or once they are under 0.35 eV/Å and two steps have gained under 0.03 eV.", "check_against_measurements": {"summary": "This method failed its comparison with measurements on such contacts. Against published electron barriers of 13 contacts on GaN and AlN, it was 1.16 eV off (root mean square), though studies of n-type and p-type layers differ by more than that among themselves. Within one study, the difference between two contacts was 1.00 eV off, which is worse than the 0.42 eV of predicting none. AlGaN₂, BN, most compounds and interface energies are unchecked. That comparison came before the search was made to favour stoichiometric faces, and a rerun of most of its cases was still worse than predicting none. The calculated gaps of GaN and AlN are 3.15 and 5.61 eV, against a measured 3.43 (Liu et al., MRS Proceedings) and 6.02 (Physical Review B 82, 075208, 2010). So these values are this method's, and aren't known to be a real contact's.", "properties": {}}, "notes": ["with one cell, the barrier is that of the arrangement found, and another search could give a different one", "on this polar face the barrier is rough, as the potential's slope in the semiconductor's middle is followed in a straight line to the face", "every interface is clean and at 0 K; the search lets the outer 3 to 4 Å of each crystal mix, which for a reactive metal can take up most or all of the contact, as that may be only 11 Å thick", "the search is short and can miss the lowest arrangement, and the barriers have no image lowering or band bending", "the k-mesh is shifted to leave out the zone's centre, so states at a band's very edge aren't sampled; a negative barrier means that the Fermi level lies in the band, and its size is rough", "VASP supplied the band edges' small steps from the k-mesh to the true extrema, and the spin–orbit shift", "in choosing the cells, any more or less N than a stoichiometric face has was priced at whichever end of the semiconductor's range of chemical potentials favours it least", "the search could add or remove outer atoms, so the element that meets the contact needn't be the one that usually ends this face"], "electron_barrier_eV": 2.71, "hole_barrier_eV": 2.9, "hse06_band_gap_eV": 5.61, "interface_energy_J_per_m2": 2.86, "interface_energy_with_no_reservoir_J_per_m2": 3.02, "values_are": "means over the cells", "cells_without_a_result": 0, "barrier_standard_error_eV": 0.27, "barrier_standard_error_is": "from the 0.27 eV by which such a contact's cells usually scatter", "chemical_potentials_against_the_elements_eV": {"Al": -1.63, "N": -1.63, "Ta": -0.14, "Co": -0.28}, "cells": [{"contact_face": "(110)", "contact_strains_percent": [-4.4, -4.5], "area_angstrom2": 58.5, "formula": "Al63Co20N63Ta32", "electron_barrier_eV": 2.71, "hole_barrier_eV": 2.9, "interface_energy_J_per_m2": 2.86, "rough_electron_barrier_at_the_opposite_face_eV": 2.37, "k_mesh": [4, 4, 1], "largest_force_eV_per_angstrom": 0.104, "relaxation_settled": true, "thickest_mixed_layer_angstrom": 0.0, "contact_atoms": 52, "contact_atoms_over_3.6_angstrom_from_the_semiconductors": 35, "structure_from_the_learned_potential": {"lattice_angstrom": [[-1.553, 8.069, 0.0], [-6.212, -5.38, 0.0], [0.809, 2.487, 35.653]], "species": ["Ta", "Ta", "Ta", "Co", "Co", "Co", "Co", "Co", "Co", "Ta", "Ta", "Ta", "Ta", "Ta", "Ta", "Ta", "Ta", "Co", "N", "N", "N", "N", "N", "N", "N", "Al", "Al", "Al", "Al", "Al", "Al", "Al", "N", "N", "N", "N", "N", "N", "N", "Al", "Al", "Al", "Al", "Al", "Al", "Al", "N", "N", "N", "N", "N", "N", "N", "Al", "Al", "Al", "Al", "Al", "Al", "Al", "N", "N", "N", "N", "N", "N", "N", "Al", "Al", "Al", "Al", "Al", "Al", "Al", "N", "N", "N", "N", "N", "N", "N", "Al", "Al", "Al", "Al", "Al", "Al", "Al", "N", "N", "N", "N", "N", "N", "N", "Al", "Al", "Al", "Al", "Al", "Al", "Al", "N", "N", "N", "N", "N", "N", "N", "Al", "Al", "Al", "Al", "Al", "Al", "Al", "N", "N", "N", "N", "N", "N", "N", "Al", "Al", "Al", "Al", "Al", "Al", "Al", "N", "N", "N", "N", "N", "N", "N", "Al", "Al", "Al", "Al", "Al", "Al", "Al", "Co", "Co", "Co", "Co", "Co", "Co", "Co", "Ta", "Ta", "Ta", "Ta", "Ta", "Ta", "Ta", "Ta", "Ta", "Ta", "Ta", "Ta", "Co", "Co", "Co", "Co", "Co", "Co", "Ta", "Ta", "Ta", "Ta", "Ta", "Ta", "Ta", "Ta", "Ta"], "cartesian_positions_angstrom": [[-5.51, -0.185, -15.356], [-4.076, 4.311, -15.286], [-0.975, 0.736, -15.18], [-7.071, 1.541, -14.403], [-1.73, -1.42, -14.357], [-2.511, 2.408, -14.356], [-6.299, -2.299, -14.318], [-4.772, 1.866, -14.296], [-4.024, -1.786, -14.259], [-1.864, 4.726, -13.784], [-6.31, 3.879, -13.731], [-3.088, 0.198, -12.767], [-5.836, -0.133, -12.424], [-1.847, 7.643, -12.296], [-4.065, 2.92, -12.279], [-1.145, 2.289, -12.251], [-4.002, 5.579, -12.17], [-4.956, -2.372, -12.09], [-6.209, 0.021, -10.365], [-3.104, -0.006, -10.332], [-4.615, 2.69, -10.277], [-1.56, 8.031, -10.268], [-1.528, 2.672, -10.245], [-3.182, 5.4, -10.23], [-4.642, -2.694, -10.203], [-1.572, 4.501, -9.748], [-6.181, 1.79, -9.697], [-4.641, -0.888, -9.695], [-3.082, 1.745, -9.668], [-1.599, -0.88, -9.626], [-6.169, -3.61, -9.629], [-4.686, 4.454, -9.579], [-1.553, 4.491, -7.837], [-6.207, 1.791, -7.81], [-4.66, -0.888, -7.797], [-3.105, 1.786, -7.785], [-1.558, -0.892, -7.761], [-6.207, -3.596, -7.763], [-4.665, 4.471, -7.732], [-6.217, -0.002, -7.188], [-1.554, 2.698, -7.187], [-3.098, 5.376, -7.168], [-7.759, 2.683, -7.161], [-4.664, -2.678, -7.155], [-3.114, 0.001, -7.154], [-4.658, 2.672, -7.154], [-4.661, -2.685, -5.274], [-6.215, -0.001, -5.295], [-3.108, -0.001, -5.274], [-4.66, 2.682, -5.275], [0.003, -0.004, -5.278], [-1.554, 2.693, -5.293], [-3.102, 5.376, -5.282], [-6.214, -3.586, -4.676], [-1.552, 4.482, -4.673], [-4.663, -0.894, -4.671], [-6.213, 1.789, -4.67], [-1.553, -0.899, -4.673], [-3.103, 1.794, -4.672], [-4.659, 4.482, -4.676], [-6.212, -3.586, -2.781], [-1.553, 4.483, -2.781], [-4.659, -0.897, -2.781], [-6.212, 1.793, -2.781], [-1.553, -0.897, -2.781], [-3.106, 1.793, -2.781], [-4.659, 4.483, -2.781], [-4.659, -2.69, -2.193], [-6.212, 0.0, -2.193], [-3.106, 0.0, -2.193], [-4.659, 2.69, -2.193], [0.0, 0.0, -2.193], [-1.553, 2.69, -2.193], [-3.106, 5.38, -2.193], [-4.659, -2.69, -0.294], [-6.212, 0.0, -0.294], [-3.106, 0.0, -0.294], [-4.659, 2.69, -0.294], [0.0, 0.0, -0.294], [-1.553, 2.69, -0.294], [-3.106, 5.38, -0.294], [-6.212, -3.586, 0.294], [-1.553, 4.483, 0.294], [-4.659, -0.897, 0.294], [-6.212, 1.793, 0.294], [-1.553, -0.897, 0.294], [-3.106, 1.793, 0.294], [-4.659, 4.483, 0.294], [-6.212, -3.586, 2.193], [-1.553, 4.483, 2.193], [-4.659, -0.897, 2.193], [-6.212, 1.793, 2.193], [-1.553, -0.897, 2.193], [-3.106, 1.793, 2.193], [-4.659, 4.483, 2.193], [-4.659, -2.69, 2.781], [-6.212, 0.0, 2.781], [-3.106, 0.0, 2.781], [-4.659, 2.69, 2.781], [0.0, 0.0, 2.781], [-1.553, 2.69, 2.781], [-3.106, 5.38, 2.781], [-4.652, -2.688, 4.7], [-6.212, -0.0, 4.688], [-3.104, -0.001, 4.69], [-4.659, 2.689, 4.696], [-0.006, -0.007, 4.691], [-1.556, 2.697, 4.694], [-3.104, 5.38, 4.682], [-6.215, -3.59, 5.242], [-1.556, 4.496, 5.265], [-4.659, -0.887, 5.262], [-6.214, 1.79, 5.259], [-1.56, -0.906, 5.268], [-3.105, 1.789, 5.258], [-4.644, 4.484, 5.263], [-6.216, -3.591, 7.142], [-6.216, 1.789, 7.179], [-3.102, 1.785, 7.181], [-4.658, -0.88, 7.189], [-4.63, 4.481, 7.191], [-1.556, 4.515, 7.189], [-1.569, -0.919, 7.196], [-4.658, -2.695, 7.672], [-1.545, 2.713, 7.696], [-4.661, 2.68, 7.712], [-0.018, -0.005, 7.713], [-3.097, -0.0, 7.758], [-6.213, 0.004, 7.764], [-3.097, 5.38, 7.819], [-4.662, -2.697, 9.555], [-1.546, 2.739, 9.581], [-0.029, -0.014, 9.61], [-4.672, 2.668, 9.64], [-6.205, -0.002, 9.729], [-3.088, 0.009, 9.728], [-3.105, 5.374, 9.879], [-6.225, -3.573, 10.16], [-3.062, 1.858, 10.164], [-4.742, 4.447, 10.215], [-4.636, -0.956, 10.206], [-6.257, 1.817, 10.216], [-1.506, 4.44, 10.428], [-1.532, -0.852, 10.429], [-3.19, 0.322, 11.997], [-4.68, 2.447, 11.998], [-5.805, 0.109, 12.018], [-3.571, 4.91, 12.25], [-4.727, -3.919, 12.288], [-6.338, -2.163, 12.328], [-0.888, 0.902, 12.323], [-2.426, 2.767, 13.041], [-7.169, 1.843, 13.07], [-3.96, -1.709, 13.078], [-4.535, 0.984, 14.278], [-4.991, 3.647, 14.394], [-6.588, -0.824, 14.481], [-1.963, 0.055, 14.493], [-6.055, -3.508, 14.545], [-2.963, 5.483, 14.658], [-7.084, 1.876, 15.875], [-4.016, -1.709, 15.902], [-2.439, 2.754, 15.871], [-4.761, -3.968, 16.734], [-3.238, 0.532, 16.7], [-1.651, 5.007, 16.761], [-0.891, 0.974, 16.738], [-5.544, 0.09, 16.712], [-4.008, 4.541, 16.738], [-6.316, -2.162, 17.594], [-4.776, 2.309, 17.534], [-1.673, -1.262, 17.57], [-5.808, -4.877, 19.004], [-4.249, -0.4, 19.02], [-2.702, 4.095, 18.962], [-2.176, 1.435, 18.968], [-6.851, 0.543, 19.016], [-3.744, -3.023, 19.009]]}, "structure_relaxed_in_r2scan": {"lattice_angstrom": [[-1.553, 8.069, 0.0], [-6.212, -5.38, 0.0], [0.727, 2.449, 35.765]], "species": ["Ta", "Ta", "Ta", "Co", "Co", "Co", "Co", "Co", "Co", "Ta", "Ta", "Ta", "Ta", "Ta", "Ta", "Ta", "Ta", "Co", "N", "N", "N", "N", "N", "N", "N", "Al", "Al", "Al", "Al", "Al", "Al", "Al", "N", "N", "N", "N", "N", "N", "N", "Al", "Al", "Al", "Al", "Al", "Al", "Al", "N", "N", "N", "N", "N", "N", "N", "Al", "Al", "Al", "Al", "Al", "Al", "Al", "N", "N", "N", "N", "N", "N", "N", "Al", "Al", "Al", "Al", "Al", "Al", "Al", "N", "N", "N", "N", "N", "N", "N", "Al", "Al", "Al", "Al", "Al", "Al", "Al", "N", "N", "N", "N", "N", "N", "N", "Al", "Al", "Al", "Al", "Al", "Al", "Al", "N", "N", "N", "N", "N", "N", "N", "Al", "Al", "Al", "Al", "Al", "Al", "Al", "N", "N", "N", "N", "N", "N", "N", "Al", "Al", "Al", "Al", "Al", "Al", "Al", "N", "N", "N", "N", "N", "N", "N", "Al", "Al", "Al", "Al", "Al", "Al", "Al", "Co", "Co", "Co", "Co", "Co", "Co", "Co", "Ta", "Ta", "Ta", "Ta", "Ta", "Ta", "Ta", "Ta", "Ta", "Ta", "Ta", "Ta", "Co", "Co", "Co", "Co", "Co", "Co", "Ta", "Ta", "Ta", "Ta", "Ta", "Ta", "Ta", "Ta", "Ta"], "cartesian_positions_angstrom": [[-5.433, -0.178, -15.304], [-4.067, 4.324, -15.301], [-0.978, 0.745, -15.161], [-7.049, 1.545, -14.434], [-1.712, -1.393, -14.45], [-2.477, 2.443, -14.378], [-6.271, -2.303, -14.318], [-4.738, 1.895, -14.291], [-3.974, -1.812, -14.262], [-1.812, 4.756, -13.834], [-6.296, 3.887, -13.707], [-3.081, 0.145, -12.479], [-5.844, -0.119, -12.371], [-1.901, 7.647, -12.299], [-3.987, 2.872, -12.292], [-1.136, 2.278, -12.245], [-3.906, 5.567, -12.195], [-4.906, -2.33, -12.075], [-6.207, 0.027, -10.323], [-3.121, 0.015, -10.252], [-4.609, 2.7, -10.264], [-1.562, 8.024, -10.251], [-1.508, 2.67, -10.221], [-3.182, 5.384, -10.226], [-4.664, -2.686, -10.152], [-1.568, 4.498, -9.749], [-6.177, 1.806, -9.702], [-4.651, -0.892, -9.674], [-3.078, 1.772, -9.658], [-1.599, -0.887, -9.643], [-6.168, -3.619, -9.622], [-4.701, 4.461, -9.596], [-1.551, 4.491, -7.812], [-6.205, 1.795, -7.791], [-4.662, -0.884, -7.76], [-3.102, 1.794, -7.756], [-1.56, -0.896, -7.749], [-6.211, -3.6, -7.738], [-4.664, 4.473, -7.723], [-6.218, 0.002, -7.187], [-1.551, 2.7, -7.185], [-3.099, 5.375, -7.178], [-7.762, 2.678, -7.167], [-4.664, -2.68, -7.164], [-3.111, 0.004, -7.16], [-4.657, 2.678, -7.159], [-4.66, -2.686, -5.267], [-6.216, 0.001, -5.281], [-3.106, 0.001, -5.264], [-4.66, 2.684, -5.265], [0.002, -0.005, -5.27], [-1.552, 2.695, -5.279], [-3.102, 5.377, -5.276], [-6.213, -3.586, -4.684], [-1.552, 4.484, -4.68], [-4.662, -0.894, -4.68], [-6.212, 1.79, -4.676], [-1.553, -0.899, -4.68], [-3.102, 1.795, -4.68], [-4.659, 4.483, -4.683], [-6.212, -3.586, -2.781], [-1.553, 4.483, -2.781], [-4.659, -0.897, -2.781], [-6.212, 1.793, -2.781], [-1.553, -0.897, -2.781], [-3.106, 1.793, -2.781], [-4.659, 4.483, -2.781], [-4.659, -2.69, -2.193], [-6.212, 0.0, -2.193], [-3.106, 0.0, -2.193], [-4.659, 2.69, -2.193], [0.0, 0.0, -2.193], [-1.553, 2.69, -2.193], [-3.106, 5.38, -2.193], [-4.659, -2.69, -0.294], [-6.212, 0.0, -0.294], [-3.106, 0.0, -0.294], [-4.659, 2.69, -0.294], [0.0, 0.0, -0.294], [-1.553, 2.69, -0.294], [-3.106, 5.38, -0.294], [-6.212, -3.586, 0.294], [-1.553, 4.483, 0.294], [-4.659, -0.897, 0.294], [-6.212, 1.793, 0.294], [-1.553, -0.897, 0.294], [-3.106, 1.793, 0.294], [-4.659, 4.483, 0.294], [-6.212, -3.586, 2.193], [-1.553, 4.483, 2.193], [-4.659, -0.897, 2.193], [-6.212, 1.793, 2.193], [-1.553, -0.897, 2.193], [-3.106, 1.793, 2.193], [-4.659, 4.483, 2.193], [-4.659, -2.69, 2.781], [-6.212, 0.0, 2.781], [-3.106, 0.0, 2.781], [-4.659, 2.69, 2.781], [0.0, 0.0, 2.781], [-1.553, 2.69, 2.781], [-3.106, 5.38, 2.781], [-4.654, -2.692, 4.684], [-6.213, 0.0, 4.679], [-3.105, -0.002, 4.679], [-4.659, 2.691, 4.68], [-0.004, -0.003, 4.681], [-1.554, 2.695, 4.683], [-3.106, 5.38, 4.674], [-6.212, -3.587, 5.262], [-1.558, 4.492, 5.274], [-4.659, -0.894, 5.267], [-6.212, 1.794, 5.267], [-1.557, -0.905, 5.276], [-3.107, 1.791, 5.267], [-4.648, 4.484, 5.276], [-6.212, -3.588, 7.155], [-6.21, 1.794, 7.164], [-3.108, 1.788, 7.164], [-4.66, -0.89, 7.165], [-4.636, 4.484, 7.18], [-1.561, 4.503, 7.175], [-1.562, -0.912, 7.179], [-4.649, -2.692, 7.73], [-1.554, 2.704, 7.73], [-4.658, 2.688, 7.755], [-0.009, -0.007, 7.742], [-3.104, -0.003, 7.765], [-6.213, 0.003, 7.763], [-3.1, 5.383, 7.834], [-4.639, -2.692, 9.608], [-1.557, 2.716, 9.606], [-0.009, -0.011, 9.628], [-4.657, 2.692, 9.655], [-6.212, 0.004, 9.662], [-3.098, -0.004, 9.668], [-3.09, 5.389, 9.804], [-6.212, -3.576, 10.209], [-3.081, 1.814, 10.25], [-4.695, 4.464, 10.335], [-4.651, -0.92, 10.271], [-6.226, 1.802, 10.271], [-1.5, 4.456, 10.382], [-1.548, -0.843, 10.392], [-3.22, 0.334, 12.257], [-4.71, 2.418, 12.213], [-5.763, 0.083, 12.265], [-3.402, 5.106, 12.475], [-4.788, -4.0, 12.389], [-6.392, -2.161, 12.385], [-0.946, 0.899, 12.401], [-2.469, 2.791, 13.108], [-7.277, 1.789, 13.137], [-4.005, -1.804, 13.152], [-4.58, 0.949, 14.443], [-5.062, 3.597, 14.536], [-6.661, -0.864, 14.573], [-2.009, -0.005, 14.576], [-6.12, -3.54, 14.618], [-3.024, 5.441, 14.84], [-7.134, 1.828, 15.968], [-4.081, -1.742, 15.997], [-2.495, 2.702, 15.964], [-4.819, -4.004, 16.829], [-3.293, 0.487, 16.811], [-1.712, 4.946, 16.92], [-0.942, 0.932, 16.818], [-5.608, 0.029, 16.831], [-4.072, 4.508, 16.889], [-6.37, -2.213, 17.692], [-4.829, 2.257, 17.632], [-1.731, -1.299, 17.651], [-5.858, -4.925, 19.076], [-4.307, -0.436, 19.175], [-2.77, 4.047, 19.082], [-2.239, 1.406, 19.028], [-6.901, 0.519, 19.113], [-3.804, -3.058, 19.164]]}}], "notes_on_the_results": {"notes": ["the search could add or remove atoms at the chemical potentials given, as if from a reservoir, and the interface energy includes what that gained; had the two crystals been their only source, with pure elements left over, the same cells would give 3.02 J/m², or less if those elements reacted in turn"]}, "run_times": ["structure search with the learned potential PET-MAD, 2 runs (178 to 230 atoms): 1,319 to 1,616 s each on 16 vCPUs (AMD EPYC).", "r²SCAN relaxation in our DFT code (178 atoms): 232 s on 16 vCPUs (AMD EPYC).", "r²SCAN single point in our DFT code (178 atoms): 1,533 s on 16 vCPUs (AMD EPYC)."]}